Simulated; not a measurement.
{"formula": "CaTiIrO6", "space_group": "P-31c", "property": "magnetic ground state among collinear orders", "method": {"name": "r²SCAN", "program": "dft", "known_error": "On insulators without a U in our tests, it told rightly whether a magnet has a net moment or is an antiferromagnet in 124 of 135, missed measured ordered moments by 0.4 μB on average, and gave an order to 9 of 22 that really have none. Its competing phases and elements may have used one too. Put on one zero, their energies agreed within 0.13 meV per atom in nine of ten, but about one magnetic run in fifty ended in another state."}, "notes": ["The moments are spins alone, and a site's is that within a sphere whose radius is about 0.4 of its atom's shortest bond. That holds only a third to three quarters of a 4d or 5d ion's spin.", "The values with spin–orbit coupling rest on a further run, with no atom moved and the spins started along c. All the others leave it out.", "With spin–orbit coupling a gap in r²SCAN is usually too narrow, so it needn't be nearer the real one than the gap without.", "The magnetic orders were compared without spin–orbit coupling, which is strong on Ir, and can change which is lowest."], "caution": "Some of these results are doubtful; see the notes after them.", "structure": {"cell": {"a": 5.121, "c": 10.014}, "sites": [["Ca", "2b", 0, 0, 0], ["Ti", "2c", "1/3", "2/3", 0.25], ["Ir", "2d", "2/3", "1/3", 0.25], ["O", "12i", 0.0049, 0.3695, 0.6443]], "relaxed_in": "r²SCAN", "starting_structure": "a calculated one from the Alexandria database"}, "values": {"magnetic_order": "antiferromagnetic", "net_moment_μB_per_formula_unit": 0.0, "site_moments_μB": {"Ir": [1.13, -1.13], "O": [0.17, -0.17]}, "with_spin_orbit": {"sizes_of_spin_moments_μB": {"Ir": 1.06, "O": 0.16}}, "without_it_on_the_same_k_points": {"sizes_of_spin_moments_μB": {"Ir": 1.13, "O": 0.17}}, "list_of_orders": [{"order": "the ground state's order (spins opposed in 2/3 of the Ir–Ir pairs at 5.12 Å and 2/3 at 5.82 Å)", "energy_meV_per_magnetic_atom": -38}, {"order": "spins opposed in 2/3 of the Ir–Ir pairs at 5.12 Å and half at 5.82 Å", "energy_meV_per_magnetic_atom": -38}, {"order": "spins opposed in 2/3 of the Ir–Ir pairs at 5.12 Å and 1/3 at 5.82 Å", "energy_meV_per_magnetic_atom": -37}, {"order": "spins opposed in none of the Ir–Ir pairs at 5.12 Å and all at 5.82 Å", "energy_meV_per_magnetic_atom": -11.0}, {"order": "parallel spins", "energy_meV_per_magnetic_atom": 0}]}, "ground_state": {"method": "r²SCAN", "program": "dft", "energy_above_hull_meV_per_atom": 39}, "notes_on_the_results": {"notes": ["By their coarse meshes of k-points, the list's energies can be several meV off.", "The magnetic order is undecided, since the states that were compared may fill their orbitals differently. The values are for the one that ends lowest. Spins are opposed in 2/3 of the Ir–Ir pairs at 5.12 Å and in 2/3 at 5.81 Å. The spins form alternating (110) layers, 2.6 Å apart.", "This is the lowest state found from seven collinear starts. The list's distances and energies, per Ir, are from rougher runs with fewer k-points, on the structure relaxed from parallel spins. With the two compared states relaxed and with the full k-points, this state lies 39 meV per Ir below parallel spins. The list leaves out further states, from −5.6 up.", "This order drops a symmetry axis through the Ir ions, whose partly filled d level can then take a filling of its orbitals that parallel spins may have missed. So its difference from parallel spins may not be a coupling of the spins, and the order is in doubt.", "The ground state's band edges weren't searched for again with spin–orbit coupling, so its gap with that may be too wide.", "Without a U, the gap in r²SCAN of a compound with moments on an open d shell can be several times too narrow."]}}